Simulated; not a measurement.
{"formula": "HgCd3Cl8", "space_group": "R-3m", "property": "point defect", "of": {"defect": "Y on Cd's site"}, "method": {"name": "r²SCAN+rVV10 supercell at one k-point, searched from several starting structures in PBEsol, corrected for its size, and set against HSE06's band edges", "program": "VASP 6.6.1, with our DFT code for the band edges and the permittivity, and pydefect 0.10.1 for the correction"}, "notes": ["Charges from +1 to −1 were calculated, in a supercell of 48 atoms whose images lie 10.6 Å apart. There, at one mean-value k-point, away from Γ, VASP relaxed twelve defect structures with PBEsol, and then, with r²SCAN+rVV10, the best at each charge that the defect held. A relaxation stops, often at its first step in the second functional, once it is predicted to gain under 4 meV more in the first or 8 meV in the second, and that gain is counted. One that runs out of steps may have up to 50 meV left. The size correction (after Kumagai and Oba) uses a static permittivity of 4.0 to 8.5 by axis.", "Only the nearest neighbours are listed, so longer bonds may be left out. Where Y has a partly filled d shell, its levels are less sure, since r²SCAN misplaces such a shell. HSE06 often makes so wide a gap too narrow, by a few tenths of an eV or, in the widest, by over 2 eV, so levels may lie further from one edge or both than is given, and one just inside the true gap may be missed. The edges' error also passes into the formation energies of charged states, and of those with a shallow or localised carrier.", "The remaining notes are on the crystal's structure and ground state.", "The gap of a halide in r²SCAN+rVV10 is typically 25 to 35% too narrow, by our tests."], "caution": "Some of these results are doubtful; see the notes after them.", "values": {"host_band_gap_eV": 3.78, "stable_charges": null, "transition_levels": [{"charges": "+1/0", "above_valence_band_eV": null, "below_conduction_band_eV": null}, {"charges": "0/-1", "above_valence_band_eV": null, "below_conduction_band_eV": null}], "formation_energy_with_fermi_level_at_valence_band_top_eV": {"+1": -1.57, "0": null, "-1": 4.56}, "formation_energy_with_fermi_level_in_mid_gap_eV": null, "growth_for_these_energies": {"chemical_potentials_from_elements_at_0_K_eV": {"Y": -7.65, "Cd": -2.17}, "in_equilibrium_with": ["the phases into which the crystal would decompose, in its place", "solid CdCl₂ from the Materials Project", "solid HgCl₂ from the Materials Project", "solid HgCl from the Materials Project", "solid YCl₃ from our own calculations"]}, "unpaired_electrons": {"+1": 0, "0": 1, "-1": 0}}, "structure": {"cell": {"a": 7.7, "c": 17.432}, "sites": [["Hg", "3a", 0, 0, 0], ["Cd", "9e", 0.5, 0, 0], ["Cl", "6c", 0, 0, 0.2511], ["Cl", "18h", 0.1641, 0.8359, 0.5838]], "relaxed_in": "r²SCAN+rVV10", "starting_structure": "a calculated one from the Alexandria database"}, "ground_state": {"method": "r²SCAN+rVV10", "program": "our DFT code", "energy_above_hull_meV_per_atom": 8, "magnetic_order": "none"}, "notes_on_the_results": {"notes": ["Aligned by the mean electrostatic potential, HSE06's valence-band top lies 0.55 eV below r²SCAN+rVV10's, and its conduction-band bottom 0.35 eV above r²SCAN+rVV10's, whose gap is 2.88 eV with the supercell's settings. These values leave out spin–orbit coupling, which narrows the ground state's gap by 0.04 eV. Unless it is said below, a deep level stays put while those edges move, so its depth changes by that edge's shift.", "The charges' crossing (+1/−1) lies 3.07 eV above the valence-band top.", "At a charge of +1, it has 6 Cl at 2.65 Å, where Cd had 6 Cl at 2.64 Å. At a charge of −1, it has 6 Cl at 2.61 to 2.81 Å and 1 Hg at 3.08 Å, where Cd had 6 Cl at 2.64 Å, and lies 0.3 Å off the site, and 2 Cl atoms have moved 0.7 to 0.8 Å off their sites. At a charge of 0 the defect has the localised electron. 50% of its orbital is on one Hg, with 41% in all on five Cl nearby. The Hg's 6 bonds to Cl, of 2.63 to 2.78 Å, lengthen by between 0.19 and 0.26 Å.", "By these energies the crystal can't form from Cl₂ at 1000 K and 1 bar (−1.20 eV for Cl), so, of the growths that its competing phases allow, the one that needs the least of that gas is taken, whether or not it is the best. These energies put the crystal 8 meV per atom above its competing phases of other formulas, which is within the functional's error, so it is taken as level with them, which narrows the chemical potentials' range or fixes them.", "The following capture's numbers are only for information, and aren't settled, since the energy of one of its two charges isn't. At a charge of 0 the defect can capture a hole from the valence-band top, which frees 2.69 eV. The atoms then move, by 3.7 amu^½ Å in mass-weighted distance, and give 1.12 eV to phonons, so the emission peaks at 1.57 eV. Of that relaxation, 0.26 eV is the correction for the cell's size, mostly for the ions' polarisation beyond it. The motion and its forces are only those within the cell. By the forces that set off that motion, the phonons' mean energy is 21 meV, and so the Huang–Rhys factor is 53. That makes the band 0.36 eV wide at half its height in the cold, and 0.58 eV at 300 K. The two states' parabolas cross 0.55 eV up, which is the classical barrier to capture without light. Any error in HSE06's gap passes into these energies.", "At a charge of 0 the electron is loosely trapped. In our tests such ones came out up to 1.1 eV deeper than in HSE06, so that charge's energy and levels aren't settled. That charge may be the lowest in mid-gap, so the energy there isn't settled.", "These numbers aren't settled, and are only for information. The charges that came out stable are +1, 0 and −1. With the Fermi level at the valence-band top, the formation energy came out at 1.12 eV at a charge of 0. A localised carrier's energy is from an orbital of the distorted cell without it, and moves with its band edge from r²SCAN to HSE06. Counted from the valence-band top, the runs put the level (+1/0) at 2.69 eV and the level (0/−1) at 3.45 eV. In mid-gap the formation energy came out at 0.32 eV.", "With the Fermi level less than 1.57 eV above the valence-band top its energy is below zero, so it would form until it had pushed the Fermi level back."], "on_the_method": {"known_error": "Twenty donors' levels were 0.15 eV from measured ones on average, but the seven deeper than 0.1 eV were 0.4 off and the worst 1.4; formation energies were 0.5 eV off for Schottky and Frenkel pairs, nearly all in halides, and a like calculation of neutral oxygen vacancies was 0.8 eV off."}}, "run_times": {"this_property": ["Our DFT code, r²SCAN single point, 2 runs (12 atoms): 9 s (50 k-points) and 17 s (5×5×5 k-mesh) on 4 vCPUs (Intel Xeon).", "Our DFT code, r²SCAN single point with band energies, 3 runs (12 atoms): from 5 s (50 k-points, bands at 4 k-points) to 10 s (50 k-points, bands at 49 k-points) on 4 vCPUs, summing to 23 s.", "Our DFT code, HSE06 single point with band energies (12 atoms, 50 k-points, bands at 1 k-point): 35 s on 16 vCPUs (AMD EPYC).", "Our DFT code, r²SCAN DFPT Γ-point phonons, permittivity and Born charges with their ground state (12 atoms, 4×4×4 k-mesh, further k-points of its own for the field's response): 29 s on 16 vCPUs (AMD EPYC).", "pydefect, finite-size charge corrections, 15 runs: 2 to 3 s each on 4 vCPUs, summing to 32 s.", "Its runs, timed or not, include those on the perfect crystal, and any on an element, but not those behind its hull of competing phases."]}}